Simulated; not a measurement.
{"formula": "UB2", "space_group": "P6/mmm", "property": "relaxed structure and ground state", "method": {"name": "PBEsol", "program": "dft", "in_general": "The crystal is relaxed with density functional theory in a plane-wave PAW code, using PBEsol, a GGA functional, with spin. DFT starts from a learned potential's guess (PET-MAD or PET-OMat) where that lies near the starting structure, and from the starting structure too where the guess goes far. A few collinear magnetic orders are tried wherever a moment survives, and the relaxation keeps the starting symmetry unless such an order lowers it. All this is at 0 K, for perfectly ordered crystals, without zero-point energy, spin–orbit coupling, a Hubbard U or long-range dispersion forces.", "caveats": ["Spin–orbit coupling, which is left out, splits the 5f bands of uranium, and DFT can miss strong correlation in them, so the real states at the Fermi level may be quite different."]}, "notes": ["Uranium has no stable isotope, so this crystal is radioactive."], "structure": {"cell": {"a": 3.054, "c": 3.986}, "sites": [["U", "1a", 0, 0, 0], ["B", "2d", "1/3", "2/3", 0.5]], "relaxed_in": "PBEsol", "starting_structure": "a measured one from the Crystallography Open Database", "before_relaxation": {"space_group": "P6/mmm", "cell": {"a": 3.13, "c": 3.989}, "sites": [["U", "1a", 0, 0, 0], ["B", "2d", "1/3", "2/3", 0.5]]}}, "values": {"volume_Å3_per_atom": 10.73, "density_g_per_cm3": 13.4, "formation_energy_eV_per_atom": -0.587, "band_gap_eV": 0.0, "magnetic_order": "none"}, "measured": ["Measured at an unlisted temperature: a = 3.130 Å and c = 3.989 Å (Toth et al., Monatshefte für Chemie - Chemical Monthly, 1961; COD 1510847). The relaxed volume is 4.9% smaller."], "notes_on_the_results": {"notes": ["Relaxed UB₂: space group P6/mmm, 3 atoms in the primitive cell, 10.73 Å³ per atom, 13.40 g/cm³", "Neighbours: U has 12 B at 2.66 Å and 6 U at 3.05 Å. B has 3 B at 1.76 Å and 6 U at 2.66 Å.", "Formation energy: −0.587 eV per atom, from α-U (space group Cmcm) and α-rhombohedral B (space group R-3m).", "Magnetism: no moments. No lower state came from starting with parallel or opposed spins.", "Band gap (PBEsol): none, so it is a metal. The density of states at the Fermi level, averaged over about 0.1 eV, is 0.76 per eV per atom. Spin–orbit coupling, which is left out, splits the 5f bands of uranium, and DFT can miss strong correlation in them, so the real states at the Fermi level may be quite different."]}, "run_times": {"this_calculation": ["PBEsol single point, 10 runs: from 1 s (3 atoms, 1,296 k-points, light settings) to 9 s (6 atoms, 864 k-points, spin-polarised, light settings) on 4 vCPUs (AMD EPYC), summing to 37 s.", "PBEsol relaxation, 2 runs (3 atoms, 5 steps): 5 s (1,296 k-points) and 14 s (8,228 k-points) on 4 vCPUs (AMD EPYC).", "PBEsol single point with band energies (3 atoms, 1,690 k-points, bands at 452 k-points): 3 s on 4 vCPUs (AMD EPYC).", "Together these used 3.9 vCPU-minutes."]}}